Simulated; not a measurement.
{"material": "amorphous SiO₂/largely crystalline HfO₂ with an oxide layer of 50% Ga and 50% Mo", "family": "dipole layers between amorphous silica and largely crystalline hafnia", "design": {"dopant": "Ga", "codopant": "Mo", "share": 50}, "added_cations_1e14_per_cm2": {"Ga": 3.63, "Mo": 3.63}, "method": "Learned potentials made this structure. NEP89 quenched the two films, and PET-MAD relaxed them, and then, with every mass set to 25 u, melted the middle of the stack at 5000 K, held it at 3200 K for 4.5 ps, cooled it to 1400 K in 9 ps and then to 100 K, and relaxed it. r²SCAN at 500 eV (PAW, Γ point, dipole correction) then relaxed it for up to 12 steps, towards 0.12 eV/Å. Atoms tagged 0 stayed where the potentials put them, and those tagged 2 moved as one body. The undoped stacks' and crystalline oxides' values were calculated beforehand in the DFT code, with the same PAW files. A threshold shift is the vacuum step of a blank, which is the same stack with a layer of HfO₂, less this stack's.", "check_against_measurements": "This method missed its check: for six elements, differences between mean shifts were 0.32 V off, where 0.25 was allowed and predicting no change gives 0.44. That supports a large change's direction, and not its size. The other quantities are unchecked. No measured shift was compared for Ga. No measured shift was compared for Mo.", "limits": "There is no silicon channel, gate metal or fixed charge, and the layer was put at the interface by hand. The potentials have no explicit long-range electrostatics. PET-MAD's energies favour large dipoles more than r²SCAN's do, so it probably exaggerates differences between layers. The slab's free faces can set its gap. The melt's height is fixed by an assumed volume for each oxide, which the added thickness mostly repeats.", "note": "This is one small glass. Its step scatters from glass to glass by 0.6 to 1.2 V, depending on the layer, so only the mean of many is a prediction. A state's shares are as the DFT code divides it among the atoms, and another division would give other shares.", "zero_of_the_shifts": "The blank only adds HfO₂ to HfO₂, which should shift nothing, yet its vacuum step lies 0.26 ± 0.05 V from that of the stack with no layer, for an unknown cause. So the zero of these shifts is unsure by about that much, and those from the blank were mostly more negative than the measured ones.", "threshold_shift_of_all_cells_V": {"mean": -0.004, "standard_error": 0.075, "cells": 128, "mean_from_the_stack_with_no_layer": 0.261}, "r2SCAN": {"vacuum_step_hafnia_less_silica_eV": -2.325, "slab_gap_eV": 2.989, "highest_filled_state_shares": {"O": 0.96, "Si": 0.02, "Hf": 0.02, "Mo": 0.0, "Ga": 0.01}, "lowest_empty_state_shares": {"O": 0.39, "Si": 0.01, "Hf": 0.01, "Mo": 0.57, "Ga": 0.02}, "threshold_shift_V": 0.903, "largest_force_left_eV_per_angstrom": 0.081, "dopants": {"Ga": {"effective_coordination_number": 4.4, "oxygen_bond_angstrom": 1.88, "share_of_its_oxygens_on_Si": 0.18, "share_of_its_oxygens_on_Hf": 0.47}, "Mo": {"effective_coordination_number": 3.97, "oxygen_bond_angstrom": 1.786, "share_of_its_oxygens_on_Si": 0.06, "share_of_its_oxygens_on_Hf": 0.47}}, "Si_O_Si_bridges": 46, "oxygens_on_one_Si": 4, "O_O_bonds": 0}, "structure_from_the_learned_potentials": {"cell_angstrom": [10.5, 10.5, 30.0], "elements": "O O Si O O O O O O Si Si O Si Si Si O O O Si O O O Si O O O Si Si O O Si O O O Si O Si O O Si O O O O O Si O Si O Si Si O O Si Si Si O O O O O Si O O O O Si Si O O O O Hf Hf O Hf O O Hf O Hf O O Hf Hf O Hf O Hf O O O O O O Hf O O O O O Hf O Hf O O Hf Hf O O Hf O O O O O O O O O Hf O O O O Hf O O Hf Hf Hf O O Hf O Hf Hf O O O O O Hf O O O O Mo O O O O O O Mo Mo O O Ga Ga O O O O O O Ga Mo Ga O", "tags": "10000100011111010100010000011110100100011101110110011100100100010010101011121212111122212122221111112211112121212221212212112212111122222222112211111111111111111111111111", "positions_angstrom": [[5.134, 4.281, 10.266], [2.27, 1.735, 8.499], [4.449, 5.534, 6.301], [8.019, 7.15, 5.309], [8.524, 3.012, 6.533], [10.044, 5.329, 10.497], [5.318, 6.712, 5.56], [0.569, 9.319, 8.749], [6.514, 10.289, 7.799], [3.037, 0.778, 9.627], [2.255, 7.347, 12.11], [5.927, 9.214, 9.952], [10.358, 2.191, 12.387], [1.816, 10.479, 12.453], [6.81, 8.898, 8.616], [3.229, 9.449, 16.13], [5.598, 1.404, 5.936], [8.347, 8.975, 9.212], [6.651, 0.181, 6.201], [6.735, 7.722, 7.506], [9.37, 0.597, 7.952], [5.401, 10.342, 12.271], [8.494, 4.187, 7.646], [1.124, 5.967, 8.424], [9.398, 8.479, 7.0], [2.342, 7.92, 7.278], [1.857, 1.486, 6.911], [9.515, 3.803, 10.248], [4.57, 1.093, 10.079], [1.941, 5.903, 12.877], [7.504, 2.387, 11.718], [7.057, 4.287, 8.346], [3.507, 3.648, 12.391], [2.818, 5.676, 6.207], [5.484, 4.293, 8.691], [1.772, 4.307, 15.55], [4.62, 2.615, 6.434], [8.17, 0.663, 5.764], [8.886, 5.684, 7.23], [5.101, 6.796, 13.004], [1.745, 8.832, 12.586], [5.455, 5.29, 12.66], [1.88, 10.378, 6.679], [3.884, 7.42, 12.122], [10.36, 2.541, 10.803], [1.044, 5.777, 10.013], [4.791, 5.529, 7.896], [2.04, 4.354, 12.275], [6.463, 7.594, 12.899], [1.972, 9.331, 7.912], [1.638, 6.504, 6.958], [8.009, 3.653, 10.819], [2.807, 0.585, 13.549], [5.016, 3.972, 11.866], [9.27, 1.555, 6.629], [6.573, 7.714, 5.887], [1.574, 7.172, 10.646], [0.367, 1.914, 6.352], [4.869, 4.063, 5.701], [7.154, 1.072, 10.795], [4.868, 2.918, 8.035], [9.285, 6.987, 6.347], [3.149, 9.836, 8.904], [6.067, 2.828, 12.336], [9.59, 3.572, 8.674], [6.321, 9.27, 5.414], [5.761, 0.177, 10.736], [9.541, 9.507, 8.256], [2.185, 0.547, 10.976], [3.066, 2.214, 6.114], [1.938, 4.571, 10.641], [0.346, 6.641, 5.956], [4.881, 4.616, 20.621], [8.248, 4.584, 20.523], [10.086, 0.448, 20.889], [3.122, 0.782, 23.154], [6.67, 0.535, 21.099], [8.372, 9.874, 22.675], [4.88, 9.823, 20.556], [6.62, 7.469, 24.689], [10.025, 1.544, 18.971], [3.367, 3.324, 20.653], [10.096, 5.358, 20.963], [1.127, 9.575, 17.053], [10.121, 6.03, 23.165], [3.118, 4.656, 24.639], [8.375, 3.365, 24.262], [8.752, 2.211, 12.792], [4.873, 8.617, 24.26], [4.852, 8.523, 19.012], [1.373, 7.146, 22.873], [4.87, 1.9, 22.869], [4.872, 7.148, 22.871], [3.119, 9.906, 24.622], [10.363, 5.278, 17.473], [8.401, 9.591, 20.562], [1.396, 0.489, 18.85], [8.168, 8.431, 18.693], [0.915, 2.743, 19.977], [1.949, 8.687, 18.718], [10.12, 7.468, 24.688], [3.122, 6.029, 23.166], [3.028, 0.556, 20.943], [1.499, 4.592, 20.52], [0.425, 9.708, 15.075], [6.43, 3.371, 20.533], [6.621, 6.032, 23.162], [2.847, 1.908, 19.335], [10.125, 2.215, 24.682], [0.258, 2.499, 17.229], [8.372, 8.62, 24.26], [3.338, 7.057, 17.11], [8.377, 4.624, 22.682], [1.376, 1.9, 22.863], [1.367, 9.871, 22.675], [9.853, 0.06, 17.452], [6.624, 9.912, 24.632], [4.891, 5.898, 19.07], [4.877, 9.872, 22.676], [10.126, 4.658, 24.64], [1.408, 9.618, 20.498], [3.122, 2.212, 24.689], [5.97, 7.465, 16.95], [8.669, 2.934, 19.517], [4.867, 4.622, 22.683], [4.871, 3.365, 24.264], [6.607, 5.88, 21.026], [6.622, 4.658, 24.634], [3.202, 7.203, 19.336], [6.508, 7.214, 19.225], [10.012, 6.981, 18.734], [3.166, 5.841, 21.041], [8.37, 7.149, 22.871], [10.124, 0.78, 23.156], [6.622, 2.218, 24.685], [1.372, 8.615, 24.26], [6.622, 0.783, 23.157], [3.124, 7.466, 24.691], [10.121, 9.91, 24.63], [8.373, 1.9, 22.869], [6.637, 8.534, 20.768], [8.084, 0.509, 19.06], [1.374, 3.364, 24.261], [1.372, 4.62, 22.68], [0.361, 0.69, 12.712], [5.321, 9.267, 14.788], [9.701, 7.444, 13.851], [4.516, 7.842, 16.066], [3.467, 1.643, 17.398], [5.049, 1.47, 15.346], [6.295, 10.379, 17.18], [0.888, 3.373, 12.924], [1.353, 6.262, 19.341], [4.488, 6.781, 14.594], [1.107, 4.074, 17.083], [5.278, 1.364, 17.115], [8.255, 9.864, 13.385], [6.326, 2.623, 17.723], [3.987, 0.033, 14.703], [8.127, 9.811, 17.421], [4.955, 1.022, 19.281], [3.138, 8.531, 20.907], [8.204, 5.937, 19.022], [2.412, 4.016, 18.377], [10.162, 8.412, 20.339], [8.218, 8.789, 15.863], [6.489, 9.338, 13.297], [9.378, 8.958, 14.504], [6.819, 1.813, 19.664], [0.049, 7.962, 17.144]]}, "structure_after_r2SCAN": {"cell_angstrom": [10.5, 10.5, 30.0], "elements": "O O Si O O O O O O Si Si O Si Si Si O O O Si O O O Si O O O Si Si O O Si O O O Si O Si O O Si O O O O O Si O Si O Si Si O O Si Si Si O O O O O Si O O O O Si Si O O O O Hf Hf O Hf O O Hf O Hf O O Hf Hf O Hf O Hf O O O O O O Hf O O O O O Hf O Hf O O Hf Hf O O Hf O O O O O O O O O Hf O O O O Hf O O Hf Hf Hf O O Hf O Hf Hf O O O O O Hf O O O O Mo O O O O O O Mo Mo O O Ga Ga O O O O O O Ga Mo Ga O", "tags": "10000100011111010100010000011110100100011101110110011100100100010010101011121212111122212122221111112211112121212221212212112212111122222222112211111111111111111111111111", "positions_angstrom": [[5.145, 4.3, 10.275], [2.27, 1.735, 8.499], [4.449, 5.534, 6.301], [8.019, 7.15, 5.309], [8.524, 3.012, 6.533], [10.065, 5.361, 10.491], [5.318, 6.712, 5.56], [0.569, 9.319, 8.749], [6.514, 10.289, 7.799], [3.041, 0.775, 9.628], [2.253, 7.394, 12.136], [5.944, 9.232, 9.966], [10.373, 2.237, 12.401], [1.841, 10.511, 12.465], [6.81, 8.898, 8.616], [3.361, 9.673, 16.171], [5.598, 1.404, 5.936], [8.348, 8.976, 9.212], [6.651, 0.181, 6.201], [6.735, 7.722, 7.506], [9.37, 0.597, 7.952], [5.511, 10.371, 12.31], [8.494, 4.187, 7.646], [1.124, 5.967, 8.424], [9.398, 8.479, 7.0], [2.342, 7.92, 7.278], [1.857, 1.486, 6.911], [9.531, 3.837, 10.245], [4.567, 1.084, 10.116], [1.955, 5.937, 12.883], [7.513, 2.434, 11.717], [7.057, 4.287, 8.346], [3.502, 3.65, 12.392], [2.818, 5.676, 6.207], [5.484, 4.293, 8.691], [1.839, 4.63, 15.615], [4.62, 2.615, 6.434], [8.17, 0.663, 5.764], [8.886, 5.684, 7.23], [5.093, 6.859, 13.081], [1.687, 8.866, 12.604], [5.366, 5.346, 12.697], [1.88, 10.378, 6.679], [3.876, 7.523, 12.227], [10.382, 2.585, 10.819], [1.068, 5.806, 10.016], [4.791, 5.529, 7.896], [2.051, 4.388, 12.284], [6.481, 7.611, 12.949], [1.972, 9.331, 7.912], [1.638, 6.504, 6.958], [8.033, 3.697, 10.831], [2.89, 0.579, 13.527], [5.009, 4.012, 11.879], [9.27, 1.555, 6.629], [6.573, 7.714, 5.887], [1.611, 7.195, 10.656], [0.367, 1.914, 6.352], [4.869, 4.063, 5.701], [7.158, 1.132, 10.783], [4.868, 2.918, 8.035], [9.285, 6.987, 6.347], [3.149, 9.836, 8.904], [6.092, 2.898, 12.36], [9.59, 3.572, 8.674], [6.321, 9.27, 5.414], [5.789, 0.194, 10.749], [9.541, 9.507, 8.256], [2.179, 0.548, 10.974], [3.066, 2.214, 6.114], [1.957, 4.6, 10.652], [0.346, 6.641, 5.956], [5.01, 4.952, 20.722], [8.374, 4.904, 20.612], [10.218, 0.781, 20.987], [3.257, 1.113, 23.253], [6.815, 0.881, 21.196], [8.507, 10.205, 22.775], [5.012, 10.144, 20.653], [6.756, 7.8, 24.788], [10.164, 1.872, 19.051], [3.496, 3.662, 20.729], [10.221, 5.688, 21.047], [1.27, 9.861, 17.128], [10.257, 6.361, 23.265], [3.253, 4.987, 24.738], [8.51, 3.696, 24.361], [8.761, 2.229, 12.791], [5.008, 8.948, 24.359], [4.99, 8.849, 19.121], [1.508, 7.477, 22.972], [5.006, 2.232, 22.968], [5.008, 7.479, 22.97], [3.255, 10.237, 24.721], [10.487, 5.586, 17.622], [8.539, 9.925, 20.66], [1.533, 0.822, 18.958], [8.313, 8.75, 18.809], [1.051, 3.082, 20.055], [2.097, 9.028, 18.82], [10.256, 7.799, 24.787], [3.257, 6.36, 23.265], [3.168, 0.898, 21.043], [1.636, 4.918, 20.614], [0.533, 9.888, 15.166], [6.54, 3.704, 20.539], [6.756, 6.363, 23.262], [2.98, 2.231, 19.418], [10.261, 2.546, 24.781], [0.38, 2.805, 17.305], [8.507, 8.951, 24.36], [3.45, 7.329, 17.217], [8.512, 4.955, 22.782], [1.511, 2.231, 22.963], [1.503, 10.202, 22.774], [10.004, 0.349, 17.565], [6.759, 10.243, 24.731], [5.025, 6.227, 19.173], [5.012, 10.204, 22.775], [10.262, 4.989, 24.739], [1.544, 9.95, 20.592], [3.257, 2.543, 24.788], [6.08, 7.724, 17.039], [8.813, 3.248, 19.641], [5.003, 4.953, 22.782], [5.006, 3.696, 24.363], [6.735, 6.202, 21.133], [6.758, 4.99, 24.733], [3.336, 7.534, 19.422], [6.64, 7.539, 19.312], [10.14, 7.279, 18.858], [3.303, 6.176, 21.142], [8.506, 7.48, 22.97], [10.259, 1.112, 23.255], [6.757, 2.549, 24.784], [1.507, 8.946, 24.359], [6.757, 1.114, 23.256], [3.26, 7.797, 24.791], [10.256, 10.241, 24.73], [8.508, 2.231, 22.968], [6.776, 8.868, 20.865], [8.211, 0.835, 19.139], [1.51, 3.695, 24.361], [1.507, 4.951, 22.78], [0.409, 0.757, 12.758], [5.466, 9.409, 14.845], [9.818, 7.461, 14.212], [4.633, 8.042, 16.125], [3.591, 1.921, 17.493], [5.12, 1.632, 15.382], [6.421, 10.646, 17.283], [0.887, 3.43, 12.947], [1.496, 6.597, 19.462], [4.579, 6.904, 14.701], [1.218, 4.387, 17.163], [5.383, 1.611, 17.151], [8.399, 9.81, 13.404], [6.435, 2.878, 17.721], [4.125, 0.179, 14.689], [8.264, 10.129, 17.529], [5.1, 1.329, 19.365], [3.274, 8.865, 21.012], [8.315, 6.247, 19.122], [2.536, 4.34, 18.437], [10.3, 8.745, 20.458], [8.34, 9.074, 16.01], [6.612, 9.353, 13.311], [9.503, 9.055, 14.647], [6.925, 2.122, 19.714], [0.195, 8.258, 17.282]]}, "run_times": ["melt and quench of 2 cells with the learned potential PET-MAD, 64 runs (170 atoms): 2,516 to 6,238 s each on 4 vCPUs (AMD EPYC, Intel Xeon).", "r²SCAN relaxation, 128 runs (170 atoms): 104 to 777 s each on 16 vCPUs (AMD EPYC, Intel Xeon).", "HSE06 single point, 4 runs (170 atoms): 717 to 987 s each on 16 vCPUs (AMD EPYC, Intel Xeon)."]}